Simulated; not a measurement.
{"formula": "Sr2Au3Zn6", "space_group": "P-62m", "property": "electric field gradients and quadrupole couplings", "method": {"name": "r²SCAN", "program": "dft", "known_error": "These runs use's own PAW data, which differ from the ground state's."}, "notes": ["The gradients are for atoms at rest. Vzz is the tensor's principal value of largest size. A coupling is the size of eQVzz/h, for the isotope's tabulated quadrupole moment Q (Stone, IAEA, INDC(NDS)-0833, 2021). A site's number counts its element's sites in the structure's order.", "Spin–orbit coupling is left out, which can move the gradients at and beside Au. In our tests it moved some heavy elements' by next to nothing, and Bi's in Bi₂Se₃ by over half."], "caution": "Some of these results are doubtful; see the notes after them.", "structure": {"cell": {"a": 7.851, "c": 4.236}, "sites": [["Sr", "2c", "1/3", "2/3", 0], ["Au", "3g", 0.3841, 0, 0.5], ["Zn", "3f", 0.1855, 0, 0], ["Zn", "3g", 0.7217, 0, 0.5]], "relaxed_in": "r²SCAN", "starting_structure": "a calculated one from the Alexandria database"}, "values": {"sites": {"Sr": {"Vzz_1e21_V_per_m2": null}, "Au": {"Vzz_1e21_V_per_m2": -19.9, "asymmetry": 0.93, "Vzz_axis": "at right angles to c (towards a neighbouring Zn)", "isotope": "197Au", "quadrupole_coupling_size_MHz": 264, "highest_NQR_line_MHz": 150}, "Zn1": {"Vzz_1e21_V_per_m2": 3.41, "asymmetry": 0.88, "isotope": "67Zn", "quadrupole_coupling_size_MHz": 10.1, "highest_NQR_line_MHz": 2.71}, "Zn2": {"Vzz_1e21_V_per_m2": 3.66, "asymmetry": 0.17, "isotope": "67Zn", "quadrupole_coupling_size_MHz": 10.8, "highest_NQR_line_MHz": 3.22}}}, "ground_state": {"method": "r²SCAN", "program": "dft", "energy_above_hull_meV_per_atom": 51, "magnetic_order": "none"}, "notes_on_the_results": {"notes": ["In 10²¹ V/m², Vzz comes out as −0.16 (asymmetry 0.00) at Sr. That isn't given as a value, since it changes much with the k-points.", "By Löwdin's projections in the DFT code, Au's d orbitals hold 9.74 electrons, and dxy + dx²−y² − (dxz + dyz)/2 − dz² is 0.00, with z along the axis of Vzz. These counts move charge from anions to cations, so they compare only between sites with like neighbours, and to about 0.03 electron. A positive imbalance makes Vzz more positive, but uneven p orbitals, which aren't counted, often outweigh it.", "The gradient at Au is less sure than the known error says. Those of linear gold(I) were 11 to 38% too small, and those of square-planar gold(III) up to 1.9 mm/s off, most of all where the measured one is near zero.", "At Zn1 and Zn2, a coarser mesh of k-points may change the gradient by up to a quarter, or by 0.04 × 10²¹ V/m² where it is small.", "Where the asymmetry is near 1, Vzz's sign and axis say little."]}, "run_times": {"this_property": ["r²SCAN single point with electric field gradients (11 atoms, 960 k-points): 32 s on 4 vCPUs (Intel Xeon).", "r²SCAN single point with electric field gradients on a coarser k-mesh as a check (11 atoms, 588 k-points): 88 s on 4 vCPUs (Intel Xeon).", "r²SCAN single point (11 atoms, 588 k-points): 54 s on 4 vCPUs (AMD EPYC).", "Together these used 12 vCPU-minutes."]}}